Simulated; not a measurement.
{"formula": "Na2Ag3Br8", "space_group": "C2/m", "property": "magnetic ground state among collinear orders", "method": {"name": "r²SCAN+rVV10", "program": "dft", "known_error": "On oxides and halides that come out as metals without a U in our tests, it told rightly whether a magnet has a net moment or is an antiferromagnet in 25 of 44, and gave moments to 32 of 38 that have no magnetic order. Its competing phases and elements may have used any of our builds. Put on one zero, their energies agreed within 0.13 meV per atom in nine of ten, but about one magnetic run in fifty ended in another state."}, "notes": ["The moments are spins alone, and a site's is that within a sphere whose radius is about 0.4 of its atom's shortest bond.", "A label such as Ag1 counts that element's sites, in the structure's order.", "The polarisation is averaged over about 0.1 eV.", "Without a U, r²SCAN+rVV10 can turn an insulating oxide or halide with moments into a metal.", "r²SCAN+rVV10 can give a metal moments that are too large, or that the real one lacks, and can choose the wrong order."], "caution": "Some of these results are doubtful; see the notes after them.", "values": {"magnetic_order": "ferromagnetic", "kind_of_order_is_decided_in_this_method": false, "net_moment_μB_per_formula_unit": 1.02, "magnetisation_T": 0.032, "site_moments_μB": {"Ag1": 0.2, "Ag2": 0.06, "Br1": 0.05, "Br2": 0.06, "Br3": 0.08}, "spin_polarisation_at_fermi_level_percent": 27, "list_of_orders": [{"order": "spins opposed in none of the Ag2–Ag2 pairs at 3.66 Å, none of the Ag1–Ag2 pairs at 4.16 Å and all of the Ag2–Ag2 pairs at 7.00 Å", "energy_meV_per_magnetic_atom": -1.5}, {"order": "spins opposed in none of the Ag2–Ag2 pairs at 3.66 Å, half of the Ag1–Ag2 pairs at 4.16 Å and all of the Ag2–Ag2 pairs at 7.00 Å", "energy_meV_per_magnetic_atom": -0.2}, {"order": "parallel spins", "energy_meV_per_magnetic_atom": 0}, {"order": "spins opposed in all of the Ag2–Ag2 pairs at 3.66 Å, none of the Ag1–Ag2 pairs at 4.16 Å and half of the Ag2–Ag2 pairs at 7.00 Å", "energy_meV_per_magnetic_atom": 10.0}]}, "structure": {"cell": {"a": 14.009, "b": 7.459, "c": 7.399, "beta": 105.53}, "sites": [["Na", "4i", 0.2604, 0, 0.827], ["Ag", "2a", 0, 0, 0], ["Ag", "4h", 0, 0.2546, 0.5], ["Br", "4i", 0.1208, 0, 0.4448], ["Br", "4i", 0.3703, 0, 0.5268], ["Br", "8j", 0.1105, 0.2424, 0.9203]], "relaxed_in": "r²SCAN+rVV10", "starting_structure": "a calculated one from the Alexandria database"}, "ground_state": {"method": "r²SCAN+rVV10", "program": "dft", "energy_above_hull_meV_per_atom": 54}, "notes_on_the_results": {"notes": ["By their coarse meshes of k-points, the list's energies can be several meV off.", "The magnetic order is undecided, since the lowest states are too close to rank with confidence. One of them has opposed spins and no net moment, and the values are for another.", "No state is clearly lower than this one, of those found from 19 collinear starts. The list's distances and energies, per magnetic atom, are from rougher runs with fewer k-points, on the structure relaxed from parallel spins. With the full k-points, and relaxed only where that promised a gain, the best other state lies 0.1 meV per magnetic atom lower. That is so slight that parallel spins are shown by convention. The list leaves out further states, from +0.8 up. The atoms that count as magnetic here are 1/3 of the Ag."]}}